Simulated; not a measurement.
{"defect": "N in place of Si", "passivant": "H", "place": "9.0 Å into the Si from interface 2, Si(001) under Si₃N₄", "stack": "Si₃N₄ on Si(001)", "series": ["H beside N on the Si site of Si in a stack of Si₃N₄ on Si(001), by its depth at interface 1, Si(001) under Si₃N₄"], "model": "The clean cell has 253 atoms and is 11.5 × 11.5 Å in the plane. It repeats 19 Å of Si and 10 Å of amorphous Si₃N₄, with no vacuum. In the plane the Si has r²SCAN's lattice constant (a = 5.444 Å). The film is one small network of about 2.9 g/cm³, which stands in for the glass. 12% of its atoms are H, which its band edges and permittivity leave out. The channel's atoms with one, two and three bonds to N number 1, 6 and 2 at interface 1, and 2, 5 and 3 at interface 2. The cell has one twofold N atom and one fourfold N atom. The cell is one of 48 networks that were annealed by switching bonds under a model of springs, with 18 H atoms on chosen sorts of site. The learned potential PET-MAD relaxed the lowest, and r²SCAN chose among eight for a low energy, a clean gap, a small field in the channel and a usual density. The cell was aged until 47 anneals and pushes with PET-MAD proposed nothing that r²SCAN put 0.01 eV lower. r²SCAN then relaxed its atoms and its period. A real interface has many local structures, and this is only one.", "method": "Plane-wave PAW DFT in our DFT code, with waves that fade out about a cutoff of 510 eV and end at 561, the one k-point (¼, ¼, ¼) and 0.01 eV of Gaussian smearing. The meta-GGA r²SCAN and the screened hybrid HSE06 each relaxed all the atoms, at a fixed lattice. The learned potential PET-MAD, which knows no charge, relaxed 92 starts of the bare defect and 78 with the passivant, and proposed their forms. Rough neutral single points, and then the relaxed states' orbitals, suggested which charges could be stable with the Fermi level between about -0.3 and 1.4 eV on HSE06's scale below. No charge past ±4 was tried, nor past ±2 in a cell that differs from the clean one only by an O atom or an added H. r²SCAN relaxed the likeliest forms, and any that were built by rule, with the charge +1, 0 or −1 when bare and +2, +1, 0, −1 or −2 with the passivant. In each charge that the bare defect or the passivated one held, it also relaxed any new form among the lowest two that another learned potential found from those forms and 32 or more distortions. For the bare and the passivated defect that search had two rounds, whose starts and forms are counted together, repeats included. The second had more and other distortions, and handed up to twice as many forms to r²SCAN. HSE06 relaxed the lowest of them, and further starts. Each charge's lowest state was then solved again with a free spin and a search for lower electronic states. A charge counts only if it stays at the defect, and its periodic images are removed by this study's own solution of Komsa and Pasquarello's model for layered dielectrics. The single points are only of the charges that HSE06 holds. So small a cell can't show a shallow level. A layer's band edges are calculated apart, in the same functional on a k-mesh, and lined up by the potential at its inner atoms. They are the bulk material's, and lack a thin layer's confinement, though a monolayer's are those of the lone sheet. A crystal's have r²SCAN's shift from spin–orbit coupling, which nothing else has, and a glass's lie in the tails of its bands. No energy has vibrations or temperature.", "known_errors": "Against 10 measured activation energies of H₂'s reaction with dangling bonds and of the H's loss, with zero-point terms, HSE06 was 0.35 eV off on average (16% of their size). That missed our marks, but beat predicting no change between like cases. The others' mean misses were: HISS 0.36 eV (17%), r²SCAN 0.39 eV (18%). At the Si and Ge of a channel, its barriers counted from H₂ in the gas were on average 0.33 eV too low (21%), and its energies to free an H atom 0.48 eV too high (18%). Some of the measured barriers count from H₂ dissolved in the oxide, which could move that first error by 0.1 eV (6%) either way. Those are all in Si, SiGe, SiC or SiO₂, and no other material's, passivant's or step's energy was checked. r²SCAN's anharmonic X–H stretches were on average 2.6% from 12 measured ones, some of them on free surfaces. That failed our check, as it did no better between like cases than predicting no change. Against 10 measured levels of dangling bonds at Si and SiC under SiO₂, HSE06 was 0.58 eV off on average (28% of the gap). That failed our check, as it did no better between like cases than predicting no change. On Si its +1/0 levels were on average 0.31 eV too low (28%), and its 0/−1 levels 0.13 eV too high (12%). On SiC those of a C adatom over a second-layer C, which may not be the measured centre, were 2.01 eV too high (62%). Against 46 measured levels of main-group defects in bulk crystals, placed in the middle of such stacks' channels, HSE06 gave a value for 43, and was 0.13 eV off on average (7% of the gap). That missed our marks, but beat predicting no change between like cases. Against 24 measured levels of transition metals placed likewise, HSE06 was 0.18 eV off on average (13% of the gap). That passed our check. Against 9 measured levels in insulators, which are less surely assigned, HSE06 gave a value for 7, and was 0.54 eV off on average (8% of the insulator's calculated gap), mostly too low. That missed our marks, but beat predicting no change between like cases. Against 36 measured valence offsets at insulators, HSE06 was 0.73 eV off on average (36% of their size), mostly too low. That missed our marks, but beat predicting no change between like cases. HSE06's isotropic hyperfine couplings were a median of 22% from 9 measured ones. That missed our marks, but beat predicting no change between like cases. This stack's HSE06 barrier for holes from Si into amorphous Si₃N₄, as a mean over its interfaces, is 0.43 eV (23%) under the median of 5 laboratories' measurements. This stack's HSE06 barrier for electrons from the valence edge of Si into amorphous Si₃N₄, as a mean over its interfaces, is 0.20 eV (6%) under one laboratory's measurement. At the nitride's K centre (a dangling bond on Si with three N behind it), HSE06 had the neutral's spin on that Si, as measured, at 6 of 6 sites, and the measured negative U at 2 of 6 sites (with no value at 1). The mean of its two levels was 1.22 eV too low (27% of the gap). This is no independent check. A 4×4 k-mesh moved r²SCAN's formation energies of seven defects by up to 0.03 eV (about 1%) in a stack on Si that is 12 Å wide, and a Si vacancy's by 0.18 eV (about 5%) in one of 11 Å. The search for forms had one round unless the method says two, and it can miss a lower one, above all in a glass. After one round, a harder search put some charge over 0.1 eV lower in r²SCAN in 18 of 70 random defects, by 0.55 eV on average (19% of those formation energies) and up to 1.3. After two, a third round did so in 8 of 50 others, by 0.47 eV on average (23% of those formation energies) and up to 1.0. A state with fewer than two unpaired electrons had our DFT code's light search for lower electronic states, and its standard one lowered none of 180 such states. In 139 defects, VASP's r²SCAN levels on the same structures differed by 0.02 eV on average (0.8% of the first layer's HSE06 gap). In 73 cases drawn at random, a wider search from another seed found a passivated form over 0.1 eV lower in r²SCAN for 21, by up to 3.44 eV (74% of its binding energy). In 69 cases, VASP's r²SCAN binding energy on the same structures differed by 0.03 eV on average (0.5%).", "notes": ["In HSE06's charge 0 the passivant isn't bonded to N254, as it is in the rest. A level between the two sorts moves the passivant, which may have a barrier.", "The lone interstitial: In HSE06's charge +1 it brings the new bonds Si55–H254 and Si65–H254. In HSE06's charge −1 it brings the new bond Si55–H254.", "Bare: In charge +1 the atoms ended in different forms in HSE06 and r²SCAN, so part of their difference is one of structure.", "With the passivant: At a level outside the gap of Si, one of the two charges would in time give its carrier to those bands. It stays at the defect here, since this thin cell's gap is wider or its own atoms hold it."], "conventions": "Edges, levels and orbitals count from each functional's own valence edge of Si, where that layer comes nearest to the bare defect, though a lone interstitial inside that layer counts from the edge at its own place. A built-in field makes that edge vary with depth, which moves any energy that changes the charge. A binding energy is what it takes to remove the passivant, and a reaction energy is negative where passivation gives energy off. An energy at an edge or at mid-gap has the Fermi level there in Si, and each defect in its lowest held charge. Atoms keep their numbers in the clean stack, added ones follow those, and z runs across the layers. Each near atom is at its periodic image nearest the defect, so a bond may cross the cell's edge. An IAO charge is an atom's charge in our DFT code's intrinsic atomic orbitals.", "band_edges_eV": {"HSE06": {"Si": {"valence": 0.0, "conduction": 1.13}, "amorphous Si₃N₄": {"valence": -1.37, "conduction": 3.07}}, "HISS": {"Si": {"valence": 0.0, "conduction": 1.41}, "amorphous Si₃N₄": {"valence": -1.65, "conduction": 3.63}}, "TASK": {"Si": {"valence": 0.0, "conduction": 1.0}, "amorphous Si₃N₄": {"valence": -1.29, "conduction": 3.22}}, "r²SCAN": {"Si": {"valence": 0.0, "conduction": 0.76}, "amorphous Si₃N₄": {"valence": -1.03, "conduction": 2.52}}, "G₀W₀ from HSE06, in the bulk crystal, on HSE06's scale, with no like correction to the defect's levels": {"known_error": "G₀W₀'s edges aren't shown to be better than the hybrids'. It has no vertex terms or vibrations, its gap of Si is 1.41 eV, or 26% over the 1.12 measured at room temperature, and a start from r²SCAN made seven crystals' gaps 6 to 15% narrower.", "Si": {"valence": -0.55, "conduction": 0.86}}}, "binding_energy_eV": {"against a free H atom": {"with both in charge +1": {"HSE06": 2.59, "HISS": 2.76, "r²SCAN": 2.6}, "with both in charge 0": {"HSE06": 3.0, "HISS": 3.08, "r²SCAN": 3.01}, "at the valence edge": {"HSE06": 2.89, "HISS": 2.94, "r²SCAN": 3.01}, "at mid-gap": {"HSE06": 3.0, "HISS": 3.08, "r²SCAN": 3.01}, "at the conduction edge": {"HSE06": 2.75, "HISS": 2.86, "r²SCAN": 2.88}}, "against interstitial H, as found at one place 8.5 Å into the Si": {"at the valence edge, where HSE06 gives that the charge +1": {"HSE06": 1.36, "r²SCAN": 1.63}, "at mid-gap, where HSE06 gives that the charge +1": {"HSE06": 2.04, "r²SCAN": 2.01}, "at the conduction edge, where HSE06 gives that the charge −1": {"HSE06": 1.82, "r²SCAN": 1.98}}}, "reaction_energy_at_mid-gap_eV": {"exchanging atoms with H₂ molecules": {"HSE06": -0.73, "HISS": -0.81, "r²SCAN": -0.67}}, "effect on the gap of Si": {"bare, it has a deep level in the gap; with the passivant, it is neutral across the gap": ["HSE06", "HISS", "TASK", "r²SCAN"]}, "lowest_held_charges_as_the_Fermi_level_rises_through_that_gap": {"bare": {"HSE06": ["+1", "0", "−1"], "HISS": ["+1", "0", "−1"], "TASK": ["0", "−1"], "r²SCAN": ["0", "−1"]}, "passivated": {"HSE06": ["0"], "HISS": ["0"], "TASK": ["0"], "r²SCAN": ["0"]}}, "charge_transition_levels_eV": {"bare": {"+1/0": {"HSE06": 0.11, "HISS": 0.14, "TASK": -0.19, "r²SCAN": -0.14}, "0/−1": {"HSE06": 0.88, "HISS": 1.19, "TASK": 0.74, "r²SCAN": 0.63}}, "passivated": {"+1/0": {"HSE06": -0.3, "HISS": -0.18, "TASK": -0.8, "r²SCAN": -0.55}}}, "agreement_of_the_functionals": {"spread_of_the_binding_energy_at_mid-gap": "0.08 eV, or 3% of HSE06's binding energy", "all_give_the_reaction_with_the_elements_one_sign": true}, "bare_at_mid-gap_in_HSE06": [{"charge": "0", "net_spin_moment_mu_B": 1, "atoms": [{"atom": "N254", "bonds_angstrom": {"Si67": 1.824, "Si46": 1.837, "Si52": 1.841}, "bond_angles_degrees": [117.0, 117.7, 118.8], "iao_charge": -0.96}, {"atom": "Si65", "bonds_angstrom": {"Si56": 2.321, "Si80": 2.327, "Si74": 2.336}, "bond_angles_degrees": [112.9, 114.3, 115.2], "iao_charge": -0.03, "iao_charge_in_the_clean_stack": 0.0}], "new_bonds_angstrom": {"Si46–N254": 1.84, "Si52–N254": 1.84, "Si67–N254": 1.82}, "largest_move_of_a_host_atom_angstrom": {"within 5 Å": 0.4, "beyond": 0.14}, "hirshfeld_spins": {"Si65": 0.49}, "hyperfine_couplings_MHz": [{"atom": "Si65", "isotope": "Si-29", "isotropic": -225.6, "principal_values": [-355.6, -160.7, -160.4]}, {"atom": "Si64", "isotope": "Si-29", "isotropic": -42.1, "principal_values": [-48.9, -39.5, -37.9]}, {"atom": "N254", "isotope": "N-14", "isotropic": 23.7, "principal_values": [21.3, 21.6, 28.3]}, {"atom": "Si56", "isotope": "Si-29", "isotropic": 9.4, "principal_values": [5.9, 10.3, 12.0]}], "localised_orbitals": [{"eV": 1.14, "spin": "down", "filling": 0.0, "share_on_the_near_atoms": 0.52, "largest_shares": {"Si65": 0.29, "N254": 0.06}}], "included_correction_for_periodic_images_eV": 0.0}], "passivated_in_HSE06": [{"charge": "+1", "net_spin_moment_mu_B": 1, "atoms": [{"atom": "N254", "bonds_angstrom": {"H255": 1.043, "Si67": 1.959, "Si46": 1.977, "Si52": 1.997}, "bond_angles_degrees": [101.3, 101.4, 102.3, 115.3, 115.9, 116.8], "iao_charge": -0.78}, {"atom": "H255", "bonds_angstrom": {"N254": 1.043}, "iao_charge": 0.26}, {"atom": "Si65", "bonds_angstrom": {"Si56": 2.317, "Si80": 2.322, "Si74": 2.333}, "bond_angles_degrees": [115.2, 116.6, 117.6], "iao_charge": -0.07, "iao_charge_in_the_clean_stack": 0.0}], "new_bonds_angstrom": {"Si46–N254": 1.98, "Si52–N254": 2.0, "Si67–N254": 1.96, "N254–H255": 1.04}, "largest_move_of_a_host_atom_angstrom": {"within 5 Å": 0.43, "beyond": 0.12}, "hirshfeld_spins": {"Si65": 0.44}, "hyperfine_couplings_MHz": [{"atom": "Si65", "isotope": "Si-29", "isotropic": -95.1, "principal_values": [-220.3, -32.6, -32.5]}, {"atom": "Si64", "isotope": "Si-29", "isotropic": -39.4, "principal_values": [-47.2, -36.3, -34.7]}, {"atom": "N254", "isotope": "N-14", "isotropic": 34.2, "principal_values": [31.4, 31.8, 39.3]}, {"atom": "H255", "isotope": "H-1", "isotropic": -18.4, "principal_values": [-36.4, -36.3, 17.6]}], "localised_orbitals": [{"eV": 0.5, "spin": "down", "filling": 0.0, "share_on_the_near_atoms": 0.69, "largest_shares": {"Si65": 0.24, "H255": 0.12, "N254": 0.04}}], "included_correction_for_periodic_images_eV": 0.08}, {"charge": "0", "net_spin_moment_mu_B": 0, "atoms": [{"atom": "N254", "bonds_angstrom": {"Si67": 1.817, "Si46": 1.829, "Si52": 1.83}, "bond_angles_degrees": [118.1, 119.0, 120.6], "iao_charge": -0.97}, {"atom": "H255", "bonds_angstrom": {"Si65": 1.476}, "iao_charge": -0.07}], "new_bonds_angstrom": {"Si46–N254": 1.83, "Si52–N254": 1.83, "Si65–H255": 1.48, "Si67–N254": 1.82}, "largest_move_of_a_host_atom_angstrom": {"within 5 Å": 0.41, "beyond": 0.16}, "included_correction_for_periodic_images_eV": 0.0, "near_atoms_angstrom": {"N254": [-0.03, 0.77, -0.69], "H255": [0.03, -0.77, 0.69], "Si67": [-0.03, 1.94, 0.7], "Si46": [1.56, 0.39, -1.5], "Si52": [-1.62, 0.38, -1.52], "Si65": [0.02, -2.06, 1.41], "Si81": [-1.86, 1.94, 2.26], "Si76": [1.84, 2.01, 2.24], "Si38": [1.75, -1.62, -2.83], "Si60": [-3.72, 0.16, -0.22], "Si56": [-0.01, -3.75, -0.19], "Si44": [-1.81, -1.62, -2.9], "Si80": [-1.96, -1.94, 2.63], "Si74": [2.0, -1.91, 2.66], "Si57": [-0.04, 4.08, -0.25], "Si40": [1.83, 2.24, -2.91], "Si45": [-1.91, 2.21, -2.99], "Si82": [1.89, 0.19, 3.74], "Si88": [-1.92, 0.09, 3.77]}}], "hydrogen's_vibrations_in_r²SCAN": {"charge": "0", "stretches_with_only_that_bond's_atoms_moving_per_cm": [{"bond": "Si65–H255", "length_angstrom": 1.475, "with_H": {"harmonic": 2248, "anharmonic_fundamental": 2160}, "with_D": {"harmonic": 1618, "anharmonic_fundamental": 1573}}], "harmonic_modes_of_its_H_with_all_other_atoms_held_per_cm": [573, 574, 2217], "their_zero_point_energy_eV": {"H": 0.209, "D": 0.148}}, "higher_forms_with_the_passivant": {"charge +1": {"r²SCAN": [{"eV_higher": 0.24, "net_spin_moment_mu_B": 1, "new_bonds_angstrom": {"Si46–N254": 1.97, "Si65–N254": 2.03, "Si67–N254": 2.0, "N254–H255": 1.05}}, {"eV_higher": 0.37, "net_spin_moment_mu_B": 1, "new_bonds_angstrom": {"Si46–N254": 1.99, "Si52–N254": 2.01, "Si65–N254": 1.99, "N254–H255": 1.05}}, {"eV_higher": 0.74, "net_spin_moment_mu_B": 1, "new_bonds_angstrom": {"Si46–N254": 1.84, "Si52–N254": 1.77, "Si52–H255": 1.65, "Si60–H255": 1.65, "Si67–N254": 1.85}, "broken_bonds_angstrom": {"Si52–Si60": 3.28}}]}, "charge 0": {"r²SCAN": [{"eV_higher": 0.28, "net_spin_moment_mu_B": 0, "new_bonds_angstrom": {"Si46–N254": 1.83, "Si52–H255": 1.47, "Si65–N254": 1.85, "Si67–N254": 1.85}}, {"eV_higher": 0.48, "net_spin_moment_mu_B": 0, "new_bonds_angstrom": {"Si46–N254": 1.84, "Si52–N254": 1.84, "Si65–N254": 1.83, "Si67–H255": 1.47}}, {"eV_higher": 0.56, "net_spin_moment_mu_B": 0, "new_bonds_angstrom": {"Si46–N254": 1.96, "Si52–N254": 1.97, "Si67–N254": 1.94, "N254–H255": 1.1}}, {"eV_higher": 0.99, "net_spin_moment_mu_B": 0, "new_bonds_angstrom": {"Si46–N254": 1.97, "Si52–N254": 1.98, "Si65–N254": 1.96, "N254–H255": 1.1}}, {"eV_higher": 1.6, "net_spin_moment_mu_B": 0, "new_bonds_angstrom": {"Si52–N254": 1.98, "Si65–N254": 2.0, "Si67–N254": 2.0, "N254–H255": 1.04}}]}}, "run_times": ["r²SCAN relaxation in our DFT code, 24 runs (253 to 254 atoms): 48 to 325 s each on 16 vCPUs (AMD EPYC, Intel Xeon).", "search of the defect's forms with the learned potential PET-MAD, 6 runs (253 to 254 atoms): 380 to 618 s each on 16 vCPUs (AMD EPYC, Intel Xeon).", "r²SCAN single point with a search for lower states in our DFT code, 4 runs (253 to 254 atoms): 81 to 164 s each on 16 vCPUs (AMD EPYC).", "r²SCAN rough single points on the proposed forms in our DFT code, 16 runs (253 to 254 atoms): 26 to 472 s each on 16 vCPUs (AMD EPYC, AMD EPYC 9755, Intel Xeon, Intel Xeon 6975P-C, Intel Xeon Platinum 8259CL).", "r²SCAN relaxation in our DFT code, 49 runs (253 to 254 atoms): 10 to 25 s each on one H100.", "relaxations with a learned potential, and not DFT, 16 runs (253 to 254 atoms): 5 to 11 s each on one shared H100.", "r²SCAN single point with a search for lower states in our DFT code, 5 runs (253 to 254 atoms): 12 to 20 s each on one H100.", "HSE06 relaxation in our DFT code (253 atoms): 280 s on 16 vCPUs (AMD EPYC).", "HSE06 single point with a search for lower states in our DFT code (253 atoms): 389 s on 32 vCPUs (AMD EPYC).", "HSE06 relaxation in our DFT code, 10 runs (253 to 254 atoms): 14 to 29 s each on one H100.", "HSE06 single point with a search for lower states in our DFT code, 6 runs (253 to 254 atoms): 29 to 35 s each on one H100.", "HISS single point with a search for lower states in our DFT code, 5 runs (253 to 254 atoms): 44 to 46 s each on one H100.", "HISS single point with a search for lower states in our DFT code (253 atoms): 376 s on 32 vCPUs (AMD EPYC).", "TASK single point with a search for lower states in our DFT code, 5 runs (253 to 254 atoms): 10 to 13 s each on one H100.", "TASK single point with a search for lower states in our DFT code (253 atoms): 80 s on 16 vCPUs (AMD EPYC).", "r²SCAN displacements of hydrogen in our DFT code (254 atoms): 896 s on 16 vCPUs (Intel Xeon Platinum 8259CL).", "HSE06 relaxation in our DFT code (254 atoms): 26 s on one H200.", "HSE06 single point with a search for lower states in our DFT code, 2 runs (254 atoms): 33 s each on one H200."]}